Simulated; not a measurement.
{"material": "amorphous SiO₂/largely crystalline HfO₂ with an oxide layer of 50% Ba and 50% Dy", "family": "dipole layers between amorphous silica and largely crystalline hafnia", "design": {"dopant": "Dy", "codopant": "Ba", "share": 50}, "added_cations_1e14_per_cm2": {"Ba": 3.63, "Dy": 3.63}, "method": "Learned potentials made this structure. NEP89 quenched the two films, and PET-MAD relaxed them, and then, with every mass set to 25 u, melted the middle of the stack at 5000 K, held it at 3200 K for 4.5 ps, cooled it to 1400 K in 9 ps and then to 100 K, and relaxed it. r²SCAN in our DFT code at 500 eV (PAW, Γ point, dipole correction) then relaxed it for up to 12 steps, towards 0.12 eV/Å. Atoms tagged 0 stayed where the potentials put them, and those tagged 2 moved as one body. The undoped stacks' and crystalline oxides' values were calculated beforehand in our DFT code, with the same PAW files. A threshold shift is the vacuum step of a blank, which is the same stack with a layer of HfO₂, less this stack's. The learned potential is poor for open 4f shells, so it melted Y in place of Dy, and only the DFT relaxation tells the two apart. There Dy is trivalent, with its 4f electrons held in the core, so their levels are left out of the gap.", "check_against_measurements": "This method missed its check: for six elements, differences between mean shifts were 0.32 V off, where 0.25 was allowed and predicting no change gives 0.44. That supports a large change's direction, and not its size. The other quantities are unchecked. No measured shift was compared for Ba. Measured with Dy alone, in other stacks: about −0.25 V from a 1 nm cap, of which an unknown share reached the interface (Van Elshocht et al., Journal of Vacuum Science and Technology B 27, 209, 2009).", "limits": "There is no silicon channel, gate metal or fixed charge, and the layer was put at the interface by hand. The potentials have no explicit long-range electrostatics. PET-MAD's energies favour large dipoles more than r²SCAN's do, so it probably exaggerates differences between layers. The slab's free faces can set its gap. The melt's height is fixed by an assumed volume for each oxide, which the added thickness mostly repeats.", "note": "This is one small glass. Its step scatters from glass to glass by 0.6 to 1.2 V, depending on the layer, so only the mean of many is a prediction. A state's shares are as our DFT code divides it among the atoms, and another division would give other shares.", "caution": "Some of these results are doubtful; see the notes after them.", "zero_of_the_shifts": "The blank only adds HfO₂ to HfO₂, which should shift nothing, yet its vacuum step lies 0.26 ± 0.05 V from that of the stack with no layer, for an unknown cause. So the zero of these shifts is unsure by about that much, and those from the blank were mostly more negative than the measured ones.", "threshold_shift_of_all_cells_V": {"mean": -0.98, "standard_error": 0.08, "cells": 128, "mean_from_the_stack_with_no_layer": -0.715}, "r2SCAN": {"vacuum_step_hafnia_less_silica_eV": -0.284, "slab_gap_eV": 3.938, "highest_filled_state_shares": {"O": 0.95, "Si": 0.0, "Hf": 0.05, "Dy": 0.0, "Ba": 0.0}, "lowest_empty_state_shares": {"O": 0.62, "Si": 0.04, "Hf": 0.14, "Dy": 0.05, "Ba": 0.15}, "threshold_shift_V": -1.715, "largest_force_left_eV_per_angstrom": 0.095, "dopants": {"Ba": {"effective_coordination_number": 6.36, "oxygen_bond_angstrom": 2.772, "share_of_its_oxygens_on_Si": 0.38, "share_of_its_oxygens_on_Hf": 0.5}, "Dy": {"effective_coordination_number": 5.3, "oxygen_bond_angstrom": 2.226, "share_of_its_oxygens_on_Si": 0.53, "share_of_its_oxygens_on_Hf": 0.27}}, "Si_O_Si_bridges": 44, "oxygens_on_one_Si": 8, "O_O_bonds": 0}, "HSE06_on_that_structure": {"vacuum_step_hafnia_less_silica_eV": -0.336, "slab_gap_eV": 4.91}, "structure_from_the_learned_potentials": {"cell_angstrom": [10.5, 10.5, 29.0], "elements": "O O O O Si O O Si O O O Si O O Si O O Si O O O O O O O O O O Si O Si O Si O O Si O Si O O O O Si O Si O O Si O O Si Si Si O O Si O O O O O Si Si O Si Si O Si Si Si O O O O O O O O O O O Hf Hf O Hf Hf O O O O O O O O O O O O O Hf O Hf O Hf O O O Hf O O O O Hf O O O O O Hf O Hf O Hf Hf Hf Hf Hf Hf Hf Hf O O O Hf Hf O O Hf O O O Hf O Hf Dy Dy Dy O O O O Ba O Ba O O O Ba O Dy O Ba", "tags": "101111010100111100110011010010011000100010010101010101110000000101001001112111112221212111222121222222121211122211112212112111112122122222221112111111111111111111", "positions_angstrom": [[1.01, 1.77, 9.843], [8.316, 8.392, 5.262], [4.804, 1.531, 12.763], [0.685, 8.521, 13.531], [1.023, 1.551, 11.452], [8.425, 4.929, 12.044], [6.318, 6.711, 5.083], [3.991, 2.244, 11.591], [1.421, 1.264, 5.337], [6.399, 0.249, 10.171], [6.534, 1.057, 5.762], [5.37, 5.598, 5.775], [4.087, 9.566, 10.055], [4.309, 5.215, 9.451], [7.497, 9.795, 10.879], [10.266, 2.21, 12.22], [9.181, 1.003, 5.403], [1.27, 0.757, 8.634], [8.774, 0.142, 11.457], [7.702, 2.463, 11.925], [0.269, 9.429, 5.538], [5.67, 9.144, 5.57], [6.908, 9.093, 12.2], [3.109, 7.462, 8.848], [2.613, 5.385, 7.378], [6.481, 4.17, 10.415], [7.86, 4.992, 7.939], [8.038, 2.604, 7.12], [5.109, 4.924, 10.826], [3.978, 0.631, 5.538], [2.709, 4.539, 5.994], [9.445, 6.126, 9.938], [2.707, 8.721, 9.788], [3.137, 3.019, 6.291], [5.168, 0.045, 7.835], [8.206, 8.943, 8.162], [1.548, 9.723, 9.22], [0.126, 0.5, 5.92], [1.202, 4.577, 5.401], [2.591, 0.856, 7.707], [2.397, 2.135, 12.049], [9.595, 8.329, 7.583], [6.825, 8.054, 5.844], [5.267, 6.173, 11.8], [2.78, 1.459, 6.206], [4.161, 3.858, 11.625], [8.992, 4.563, 5.6], [9.608, 6.067, 11.608], [10.44, 6.802, 5.609], [4.247, 1.643, 10.067], [10.389, 5.257, 6.082], [1.678, 9.278, 12.543], [3.793, 6.082, 8.218], [2.254, 8.281, 11.319], [9.008, 3.635, 9.785], [8.836, 1.45, 12.459], [3.939, 5.173, 5.106], [8.042, 10.459, 7.596], [7.034, 8.044, 7.473], [0.086, 0.824, 7.533], [4.993, 6.322, 7.175], [9.786, 8.22, 5.968], [7.77, 4.099, 6.589], [8.112, 8.83, 9.749], [9.235, 4.966, 8.808], [4.956, 0.296, 9.437], [6.305, 4.276, 5.931], [5.329, 0.082, 6.212], [7.927, 3.783, 11.007], [7.97, 1.132, 6.484], [10.423, 5.112, 7.717], [0.562, 5.719, 12.113], [6.237, 5.017, 14.788], [9.922, 3.426, 20.302], [5.816, 7.001, 23.863], [7.352, 9.208, 17.942], [4.318, 5.146, 18.49], [6.951, 4.542, 17.799], [4.713, 10.489, 20.312], [4.78, 1.542, 18.291], [8.579, 1.75, 22.1], [1.859, 8.746, 23.489], [4.445, 10.498, 22.39], [9.898, 4.896, 18.192], [9.692, 3.5, 22.39], [6.042, 5.3, 19.697], [5.857, 5.244, 21.907], [4.132, 3.456, 16.43], [2.254, 1.566, 18.042], [7.219, 6.917, 19.77], [8.258, 6.996, 23.915], [3.006, 10.497, 23.914], [3.33, 5.248, 22.102], [4.673, 3.314, 20.204], [0.565, 6.999, 23.861], [1.918, 0.014, 20.114], [5.816, 3.497, 23.865], [0.608, 8.746, 21.904], [3.006, 3.497, 23.917], [1.858, 5.247, 23.489], [8.257, 10.497, 23.913], [7.111, 8.746, 23.49], [5.208, 7.903, 14.225], [1.859, 1.745, 23.489], [2.288, 8.852, 18.197], [0.607, 5.248, 21.903], [9.951, 0.038, 20.289], [0.787, 8.684, 19.678], [2.905, 9.864, 13.379], [3.329, 1.749, 22.101], [8.581, 8.747, 22.1], [8.578, 5.248, 22.099], [3.603, 7.197, 18.218], [7.454, 1.715, 18.134], [4.684, 7.115, 20.136], [9.914, 1.771, 18.295], [8.257, 3.499, 23.917], [5.857, 1.739, 21.907], [5.176, 5.277, 16.438], [0.606, 1.738, 21.905], [3.582, 3.207, 18.436], [4.746, 9.013, 18.171], [7.109, 1.746, 23.491], [6.186, 8.669, 19.711], [3.395, 10.481, 18.772], [0.582, 5.264, 19.779], [0.826, 1.766, 19.732], [8.577, 3.414, 18.668], [4.444, 3.499, 22.393], [6.111, 1.697, 19.83], [3.006, 6.997, 23.915], [5.857, 8.745, 21.907], [1.882, 3.615, 19.524], [9.695, 10.498, 22.388], [7.109, 5.247, 23.491], [3.329, 8.747, 22.1], [0.566, 3.499, 23.859], [4.444, 6.999, 22.39], [5.817, 10.498, 23.863], [0.565, 10.498, 23.861], [10.041, 9.067, 18.203], [8.701, 0.047, 18.683], [10.075, 7.027, 20.254], [9.695, 6.998, 22.388], [5.991, 8.767, 16.164], [9.064, 9.064, 13.554], [5.043, 9.814, 13.195], [5.271, 0.156, 15.214], [3.486, 6.433, 16.33], [7.255, 10.468, 20.131], [7.214, 3.526, 20.129], [8.649, 6.978, 17.44], [0.902, 10.484, 11.794], [3.011, 1.465, 15.075], [7.874, 8.094, 15.013], [8.853, 7.319, 12.316], [5.836, 6.921, 17.379], [6.711, 2.271, 15.467], [8.608, 0.868, 13.929], [6.781, 6.65, 13.376], [1.913, 6.668, 19.269], [2.7, 6.228, 13.233]]}, "structure_after_r2SCAN": {"cell_angstrom": [10.5, 10.5, 29.0], "elements": "O O O O Si O O Si O O O Si O O Si O O Si O O O O O O O O O O Si O Si O Si O O Si O Si O O O O Si O Si O O Si O O Si Si Si O O Si O O O O O Si Si O Si Si O Si Si Si O O O O O O O O O O O Hf Hf O Hf Hf O O O O O O O O O O O O O Hf O Hf O Hf O O O Hf O O O O Hf O O O O O Hf O Hf O Hf Hf Hf Hf Hf Hf Hf Hf O O O Hf Hf O O Hf O O O Hf O Hf Dy Dy Dy O O O O Ba O Ba O O O Ba O Dy O Ba", "tags": "101111010100111100110011010010011000100010010101010101110000000101001001112111112221212111222121222222121211122211112212112111112122122222221112111111111111111111", "positions_angstrom": [[1.048, 1.767, 9.844], [8.316, 8.392, 5.262], [4.909, 1.504, 12.669], [0.765, 8.442, 13.495], [1.092, 1.541, 11.45], [8.483, 4.985, 11.981], [6.318, 6.711, 5.083], [4.067, 2.257, 11.556], [1.421, 1.264, 5.337], [6.398, 0.245, 10.161], [6.534, 1.057, 5.762], [5.37, 5.598, 5.775], [4.071, 9.602, 10.055], [4.303, 5.116, 9.374], [7.583, 9.869, 10.827], [10.363, 2.249, 12.209], [9.181, 1.003, 5.403], [1.27, 0.757, 8.634], [8.857, 0.288, 11.246], [7.783, 2.517, 11.989], [0.269, 9.429, 5.538], [5.67, 9.144, 5.57], [7.093, 9.169, 12.176], [3.156, 7.475, 8.825], [2.613, 5.385, 7.378], [6.515, 4.136, 10.394], [7.86, 4.992, 7.939], [8.038, 2.604, 7.12], [5.133, 4.912, 10.742], [3.978, 0.631, 5.538], [2.709, 4.539, 5.994], [9.496, 6.14, 9.882], [2.712, 8.723, 9.752], [3.137, 3.019, 6.291], [5.168, 0.045, 7.835], [8.206, 8.943, 8.162], [1.544, 9.716, 9.191], [0.126, 0.5, 5.92], [1.202, 4.577, 5.401], [2.591, 0.856, 7.707], [2.483, 2.094, 12.025], [9.595, 8.329, 7.583], [6.825, 8.054, 5.844], [5.31, 6.241, 11.582], [2.78, 1.459, 6.206], [4.217, 3.869, 11.613], [8.992, 4.563, 5.6], [9.719, 6.079, 11.534], [10.44, 6.802, 5.609], [4.279, 1.687, 10.011], [10.389, 5.257, 6.082], [1.709, 9.215, 12.484], [3.793, 6.082, 8.218], [2.235, 8.243, 11.24], [9.029, 3.631, 9.776], [8.94, 1.466, 12.388], [3.939, 5.173, 5.106], [8.042, 10.459, 7.596], [7.034, 8.044, 7.473], [0.086, 0.824, 7.533], [4.993, 6.322, 7.175], [9.786, 8.22, 5.968], [7.77, 4.099, 6.589], [8.132, 8.83, 9.737], [9.235, 4.966, 8.808], [4.959, 0.316, 9.425], [6.305, 4.276, 5.931], [5.329, 0.082, 6.212], [7.962, 3.799, 11.008], [7.97, 1.132, 6.484], [10.423, 5.112, 7.717], [0.645, 5.686, 12.055], [6.362, 4.9, 14.357], [10.142, 3.115, 19.81], [6.06, 6.689, 23.385], [7.558, 8.89, 17.538], [4.524, 4.865, 18.077], [7.142, 4.248, 17.32], [4.963, 10.192, 19.845], [4.99, 1.271, 17.848], [8.823, 1.438, 21.623], [2.103, 8.435, 23.012], [4.689, 10.186, 21.912], [10.133, 4.572, 17.689], [9.936, 3.188, 21.912], [6.27, 4.992, 19.255], [6.101, 4.933, 21.429], [4.299, 3.216, 16.022], [2.466, 1.292, 17.6], [7.437, 6.604, 19.319], [8.502, 6.684, 23.438], [3.25, 10.186, 23.436], [3.574, 4.936, 21.624], [4.929, 3.031, 19.752], [0.809, 6.688, 23.384], [2.148, -0.272, 19.666], [6.06, 3.185, 23.387], [0.852, 8.434, 21.427], [3.251, 3.185, 23.44], [2.102, 4.935, 23.012], [8.502, 10.185, 23.436], [7.355, 8.435, 23.013], [5.255, 7.802, 13.925], [2.103, 1.434, 23.012], [2.502, 8.57, 17.758], [0.851, 4.936, 21.425], [10.189, -0.284, 19.794], [0.985, 8.388, 19.194], [2.968, 9.782, 13.262], [3.573, 1.437, 21.623], [8.825, 8.435, 21.623], [8.822, 4.937, 21.622], [3.801, 6.913, 17.811], [7.675, 1.406, 17.667], [4.908, 6.814, 19.688], [10.153, 1.463, 17.8], [8.501, 3.187, 23.439], [6.101, 1.428, 21.43], [5.353, 5.032, 16.031], [0.85, 1.427, 21.428], [3.804, 2.944, 18.04], [4.942, 8.728, 17.774], [7.353, 1.434, 23.014], [6.417, 8.368, 19.281], [3.614, 10.202, 18.343], [0.782, 4.963, 19.306], [1.042, 1.47, 19.265], [8.806, 3.105, 18.178], [4.688, 3.187, 21.916], [6.354, 1.391, 19.366], [3.251, 6.685, 23.437], [6.101, 8.434, 21.429], [2.101, 3.324, 19.088], [9.939, 10.187, 21.91], [7.354, 4.936, 23.014], [3.573, 8.436, 21.622], [0.81, 3.188, 23.381], [4.688, 6.688, 21.913], [6.061, 10.187, 23.385], [0.81, 10.186, 23.384], [10.261, 8.772, 17.693], [8.925, -0.258, 18.212], [10.281, 6.725, 19.757], [9.939, 6.686, 21.91], [6.11, 8.584, 15.841], [9.172, 9.027, 13.474], [5.084, 9.737, 12.972], [5.331, -0.031, 14.964], [3.625, 6.149, 15.92], [7.508, 10.18, 19.68], [7.462, 3.22, 19.648], [8.819, 6.658, 17.001], [0.922, 10.477, 11.821], [2.945, 1.293, 14.923], [7.955, 7.911, 14.749], [8.974, 7.372, 12.145], [5.985, 6.661, 16.976], [6.719, 2.102, 15.092], [8.75, 0.787, 13.817], [6.91, 6.619, 13.1], [2.113, 6.366, 18.811], [2.872, 6.234, 13.24]]}, "notes_on_the_results": {"known_limit": "Where our DFT code holds a lanthanide's 4f shell in the core, it uses pslibrary's PAW files with an added f projector. That projector was set by agreement with VASP, so a repeat in VASP isn't wholly independent. "}, "run_times": ["melt and quench of 2 cells with the learned potential PET-MAD, 64 runs (162 atoms): 2,044 to 5,319 s each on 4 vCPUs (AMD EPYC, Intel Xeon).", "r²SCAN relaxation in our DFT code, 128 runs (162 atoms): 120 to 1,355 s each on 16 vCPUs (AMD EPYC, Intel Xeon).", "HSE06 single point in our DFT code, 4 runs (162 atoms): 487 to 841 s each on 16 vCPUs (AMD EPYC)."]}